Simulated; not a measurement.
{"formula": "HgIn4As4Se", "space_group": "R3m", "property": "point defect", "of": {"defect": "interstitial H"}, "method": {"name": "r²SCAN+rVV10 supercell at one k-point, searched from several starting structures in PBEsol, corrected for its size, and set against HSE06's band edges", "program": "VASP 6.6.1, with our DFT code for the band edges and the permittivity, and pydefect 0.10.1 for the correction", "known_error": "Hydrogen's levels were 0.07 eV from measured ones on average in eight semiconductors; formation energies were 0.5 eV off for Schottky and Frenkel pairs, nearly all in halides, and a like calculation of neutral oxygen vacancies was 0.8 eV off; those tests had no host whose gap r²SCAN closes."}, "notes": ["Charges from +1 to −1 were calculated, in a supercell of 70 atoms whose images lie 11.4 Å apart. There, at one mean-value k-point, away from Γ, VASP relaxed twelve defect structures with PBEsol, and then, with r²SCAN+rVV10, the best at each charge that the defect held. A relaxation stops, often at its first step in the second functional, once it is predicted to gain under 4 meV more in the first or 8 meV in the second, and that gain is counted. One that runs out of steps may have up to 50 meV left. The size correction (after Kumagai and Oba) uses a static permittivity of 14.5 to 15.3 by axis, from our DFT code's perturbation theory with r²SCAN. That functional gives this crystal next to no gap, so the permittivity is a rough one, from a coarse k-mesh that avoids the points of high symmetry.", "H₂ is taken as no richer than at 1000 K and 1 bar, and all else is at 0 K."], "caution": "Some of these results are doubtful; see the notes after them.", "values": {"host_band_gap_eV": 0.3, "stable_charges": [1, 0], "transition_levels": [{"charges": "+1/0", "above_valence_band_eV": 0.3, "below_conduction_band_eV": 0.0, "kind": "shallow donor"}], "formation_energy_with_fermi_level_at_valence_band_top_eV": {"+1": 0.9, "0": 1.2}, "formation_energy_with_fermi_level_in_mid_gap_eV": 1.05, "growth_for_these_energies": {"favours_the_defect": "most", "chemical_potentials_from_elements_at_0_K_eV": {"H": -0.71}, "in_equilibrium_with": ["H₂ gas at 1000 K and 1 bar"]}}, "structure": {"cell": {"a": 4.304, "c": 52.931}, "sites": [["Hg", "3a", 0, 0, 0], ["In", "3a", 0, 0, 0.1972], ["In", "3a", 0, 0, 0.3978], ["In", "3a", 0, 0, 0.5965], ["In", "3a", 0, 0, 0.7975], ["As", "3a", 0, 0, 0.0483], ["As", "3a", 0, 0, 0.2471], ["As", "3a", 0, 0, 0.4477], ["As", "3a", 0, 0, 0.8474], ["Se", "3a", 0, 0, 0.6458]], "relaxed_in": "r²SCAN+rVV10", "starting_structure": "a calculated one, made by putting other elements into a structure from the Materials Project or the Crystallography Open Database and relaxing it with the learned potential PET-OMat"}, "ground_state": {"method": "r²SCAN+rVV10", "program": "our DFT code", "energy_above_hull_meV_per_atom": 10, "magnetic_order": "none"}, "notes_on_the_results": {"notes": ["Aligned by the mean electrostatic potential, HSE06's valence-band top lies 0.15 eV below r²SCAN+rVV10's, and its conduction-band bottom 0.14 eV above r²SCAN+rVV10's, whose gap is 0.01 eV with the supercell's settings. Since its bands meet or nearly do, r²SCAN+rVV10's edges needn't be the same states as HSE06's, so whatever rests on them is rough. Spin–orbit coupling is left out, and may narrow that gap by up to a few tenths of an eV. Unless it is said below, a deep level stays put while those edges move, so its depth changes by that edge's shift.", "The level (+1/0) is shallow: no deeper state of its electron was found by a search that began in PBEsol, and a hydrogen-like model with a calculated band mass of 0.049 free-electron masses binds it by under 0.01 eV.", "At a charge of +1, it has 1 Se at 1.49 Å.", "With the Fermi level at the valence-band top, the formation energy is 2.74 eV at a charge of −1. By these runs that charge is never stable, and in a larger cell the defect may not keep it.", "Only its likeliest places were calculated, so a lower one may have been missed. With so narrow a gap in r²SCAN the bands are far from parabolic, so the band mass is rough, and so is a shallow level's depth. Only the nearest neighbours are listed, so longer bonds may be left out.", "The remaining notes are on the crystal's structure and ground state.", "The ground state's bands, in r²SCAN+rVV10, touch or overlap only slightly, and that functional can close a real gap."]}, "run_times": {"this_property": ["Our DFT code, r²SCAN single point, 2 runs (10 atoms): 14 s (49 k-points) and 35 s (361 k-points) on 4 vCPUs (AMD EPYC).", "Our DFT code, r²SCAN single point with band energies, 2 runs (10 atoms, 196 k-points): 16 s (bands at 88 k-points) and 42 s (bands at 280 k-points) on 16 vCPUs (AMD EPYC).", "Our DFT code, r²SCAN single point with band energies (10 atoms, 196 k-points, bands at 3 k-points): 23 s on 4 vCPUs (AMD EPYC).", "Our DFT code, HSE06 single point (10 atoms, 64 k-points): 71 s on 16 vCPUs (AMD EPYC).", "Our DFT code, HSE06 single point with band energies, 2 runs (10 atoms, 64 k-points, bands at 3 k-points): 86 s to 1.9 min each on 16 vCPUs (AMD EPYC).", "Our DFT code, r²SCAN single point with band energies (10 atoms, 100 k-points, bands at 4 k-points): 10 s on 4 vCPUs (AMD EPYC).", "Our DFT code, r²SCAN DFPT permittivity and Born charges with their ground state (10 atoms, 25 k-points): 10 min on 4 vCPUs (Intel Xeon Platinum 8488C).", "Our DFT code, r²SCAN DFPT Γ-point phonons with their ground state (10 atoms, 25 k-points): 34 min on 4 vCPUs (AMD EPYC).", "pydefect, finite-size charge corrections, 12 runs: 2 to 5 s each on 4 vCPUs, summing to 37 s.", "Its runs, timed or not, include those on the perfect crystal, and any on an element, but not those behind its hull of competing phases."]}}